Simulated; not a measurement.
{"material": "Pm-3m TaIr₃(111) on P6₃/mmc Ti₂InN(0001)", "family": "joints between two conductors", "design": {"substrate": "Ti2InN", "film": "TaIr3", "fit": 1}, "method": "One abrupt interface between two stoichiometric slabs in vacuum, at 0 K, with the film strained to the substrate. Indices are on the axes of each space group's standard setting. Each crystal was relaxed beforehand in r²SCAN+rVV10 in VASP. The learned potential PET-MAD ranked its faces and endings, and with D3 chose the arrangement, and but for magnetic metals and some other magnets set the film's thinning and inner displacements and each slab's far face, which DFT holds as they are. r²SCAN+rVV10 in our DFT code (PAW, 480 eV, dipole correction) relaxed up to 6 Å on each side of the interface, and the same atoms of each slab alone, for up to three pairs of endings. The values are those of the pair with the highest work of separation less the cost of its two cuts, which is the potential's less what the bare slabs gain in DFT.", "check_against_measurements": {"summary": "The works were compared with published values for 30 pairs. The 6 pairs of solid elements, whose values rest on estimated surface energies, were 0.27 J/m² off (root mean square), but the 24 of a metal on a carbide, nitride or boride, mostly measured as liquid drops and then raised by 28% (the median by which the solid metals' calculated surface energies exceed their liquids' measured surface tensions), were 1.3 J/m² too high on average, and their differences hardly beat predicting none (1.15 against 1.26 J/m²). The work functions of 41 faces, nearly all of elements, were 0.31 eV off, and 0.11 eV too low on average. Works between other compounds, and the distance, are unchecked. About a fifth of the library was added after this comparison: most of its magnets, ordered alloys and semimetals, every crystal of over 24 atoms, and those with Pr, Nd or a noble gas.", "properties": {"work of separation": {"bar": "missed, with an error in a change of 1.18 J/m², against a bar of 0.45 and 1.44 for predicting no change", "least_change_taken_as_resolved": "1.45 J/m²"}, "contact potential": {"bar": "missed, with an error in a change of 0.41 eV, against a bar of 0.30 and 0.82 for predicting no change", "least_change_taken_as_resolved": "0.45 eV"}}}, "warnings": ["Nothing tests how far the two crystals would react in time, or whether this interface could be grown. Other faces, endings or oxygen contents can give very different values."], "substrate": {"formula": "Ti2InN", "space_group": "P6_3/mmc", "lattice_lengths_A": [3.065, 3.065, 13.999], "face": "(0001)", "cells_in_the_ending": 1, "outer_planes_before_relaxing": "Ti, N at 1.1 Å, Ti at 2.2 Å", "on_the_relaxed_bare_face": "each element's outermost atom lies at a depth of 0.0 Å for Ti, 1.1 Å for N and 4.6 Å for In", "bare_work_function_eV": 4.87}, "film": {"formula": "TaIr3", "space_group": "Pm-3m", "lattice_lengths_A": [3.886, 3.886, 3.886], "face": "(111)", "cells_in_the_ending": 1, "outer_planes_before_relaxing": "TaIr₃, TaIr₃ at 2.2 Å", "on_the_relaxed_bare_face": "each element's outermost atom lies at a depth of 0.0 Å for Ir and 0.0 Å for Ta", "note": "The lattice lengths are the unstrained crystal's, and the bare levels the strained film's.", "bare_work_function_eV": 5.53}, "fit": "1 cell of TaIr₃(111) on 3 of Ti₂InN(0001), with [1-10] along [1-100], in 24.4 Å² and 48 atoms; the film is strained by −3.4% and −3.4% in the plane and +1.5% along its normal", "values": {"work_of_separation_J_per_m2": 5.74, "shortest_distance_across_A": 2.46, "contact_potential_eV": 0.66}, "standard_errors": {}, "definitions": {"work_of_separation_J_per_m2": "The energy to part the interface into two relaxed slabs, with the film still strained.", "shortest_distance_across_A": "The shortest distance between an atom of the substrate and one of the film.", "contact_potential_eV": "The film's work function less the substrate's, on the bare faces that join."}, "search": ["the learned potential PET-MAD, with D3's dispersion, relaxed 32 placings of 2 pairs of endings, and has a work of separation of 6.21 J/m² for this one", "Ti₂InN ends, before relaxing and in one cell of its face, in Ti, N at 1.1 Å, Ti at 2.2 Å", "TaIr₃ ends, before relaxing and in one cell of its face, in TaIr₃, TaIr₃ at 2.2 Å"], "other_endings": [], "bonding": "shortest distance across 2.46 Å (Ir–Ti, the film's atom first); contacts within 1.17 times their covalent radii and 0.7 Å of both atoms' shortest: Ir–Ti 28.7 per nm² at 2.46–2.97 Å, Ta–Ti 4.1 per nm² at 2.76 Å", "structure": {"cell_A": [[0.0, 5.309, 0.0], [-4.597, -2.654, 0.0], [0.0, 0.0, 38.4]], "symbols": "In Ti N Ti In Ti N Ti In Ti N Ti In Ti N Ti In Ti N Ti In Ti N Ti Ta Ir Ir Ir Ta Ir Ir Ir Ta Ir Ir Ir Ta Ir Ir Ir Ta Ir Ir Ir Ta Ir Ir Ir", "substrate_atoms": 24, "positions_from_the_learned_potential_A": [[-3.07, 1.76, 6.55], [-1.54, 0.88, 9.01], [-3.07, -0.0, 10.12], [-3.07, 1.77, 11.22], [-1.53, 0.88, 13.57], [-3.05, 1.76, 15.93], [-3.05, 0.03, 17.04], [-1.43, 0.89, 18.21], [-0.01, 1.76, 6.55], [-3.07, 3.53, 9.01], [-0.0, 5.31, 10.12], [-0.0, 1.77, 11.22], [-3.06, -1.77, 13.57], [-0.0, 1.78, 15.92], [-0.01, 5.29, 16.97], [-3.16, -1.75, 18.09], [-1.54, 4.41, 6.55], [-0.0, 3.53, 9.01], [-1.54, 2.65, 10.12], [-1.54, 4.42, 11.22], [-0.0, 3.54, 13.57], [-1.54, -0.88, 15.93], [-1.56, 2.66, 17.03], [-0.02, 3.52, 18.15], [-3.71, 0.9, 31.85], [-1.41, 2.21, 31.84], [-1.41, -0.42, 31.84], [-3.73, -1.76, 31.84], [-0.65, 0.9, 29.68], [-2.95, -0.43, 29.61], [-2.95, 2.23, 29.61], [-0.65, 3.55, 29.61], [-2.18, 3.56, 27.35], [-4.48, 2.23, 27.34], [-4.48, -0.43, 27.35], [-2.18, 0.9, 27.35], [-3.71, 0.9, 25.12], [-1.41, 2.22, 25.06], [-1.41, -0.42, 25.06], [-3.72, -1.75, 25.08], [-0.67, 0.9, 22.7], [-2.96, -0.43, 22.83], [-2.96, 2.23, 22.84], [-0.63, 3.55, 22.81], [-2.11, 3.56, 20.65], [-4.46, 2.25, 20.38], [-4.46, -0.46, 20.36], [-2.25, 0.9, 20.55]], "relaxed_positions_A": [[-3.07, 1.76, 6.55], [-1.54, 0.88, 9.01], [-3.07, -0.0, 10.12], [-3.07, 1.77, 11.22], [-1.53, 0.88, 13.57], [-3.05, 1.76, 15.96], [-3.04, 0.03, 17.07], [-1.43, 0.9, 18.26], [-0.01, 1.76, 6.55], [-3.07, 3.53, 9.01], [-0.0, 5.31, 10.12], [-0.0, 1.77, 11.22], [-3.06, -1.77, 13.57], [-0.01, 1.8, 15.95], [0.0, 5.3, 17.0], [-3.16, -1.74, 18.11], [-1.54, 4.41, 6.55], [-0.0, 3.53, 9.01], [-1.54, 2.65, 10.12], [-1.54, 4.42, 11.22], [0.0, 3.54, 13.57], [-1.53, -0.86, 15.96], [-1.55, 2.67, 17.07], [0.0, 3.53, 18.22], [-3.72, 0.86, 31.9], [-1.42, 2.18, 31.89], [-1.41, -0.45, 31.89], [-3.74, -1.79, 31.89], [-0.66, 0.87, 29.73], [-2.95, -0.46, 29.65], [-2.96, 2.19, 29.66], [-0.66, 3.52, 29.65], [-2.19, 3.52, 27.39], [-4.49, 2.2, 27.39], [-4.49, -0.46, 27.39], [-2.19, 0.87, 27.4], [-3.72, 0.87, 25.16], [-1.42, 2.19, 25.1], [-1.42, -0.46, 25.1], [-3.72, -1.79, 25.11], [-0.67, 0.87, 22.74], [-2.96, -0.46, 22.87], [-2.97, 2.19, 22.88], [-0.64, 3.52, 22.83], [-2.14, 3.51, 20.68], [-4.48, 2.21, 20.4], [-4.48, -0.48, 20.39], [-2.25, 0.86, 20.58]], "largest_force_eV_per_A": 0.023}, "run_times": ["structure search with the learned potential PET-MAD and D3 (48 atoms): 143 s on 16 vCPUs (AMD EPYC).", "r²SCAN+rVV10 relaxation of a slab in our DFT code, 3 runs (24 to 48 atoms): 51 to 98 s each on 16 vCPUs (Intel Xeon).", "r²SCAN+rVV10 single point of a slab in our DFT code, 3 runs (24 to 48 atoms): 67 to 199 s each on 16 vCPUs (Intel Xeon)."]}